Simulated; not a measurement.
{"step": "CH3C(CH)CH3* → CH3C(CH)CH2* + H*", "face": "Cu(111)", "about": "Part of a network of reactions for the thermal atomic layer deposition of Cu on itself. The slab was cut from the crystal at rev-vdW-DF2's lattice (a = 3.608 Å), and is 6.2 Å thick, with its lowest 50% of atoms held. In rev-vdW-DF2's tests of this slab with Cl, CO and an adatom, a finer k-mesh than the energies' moved an energy of adsorption by up to 0.02 eV (1.4%), a wider cell (where the site was the same) by 0.03 eV (2.2%), and more held layers by 0.04 eV (3.0%), where the percentages are of those energies' mean size.", "method": "Plane-wave PAW DFT in our DFT code. rev-vdW-DF2 made the structures and vibrations, from starts that learned potentials proposed, and r²SCAN+rVV10, optB88-vdW and RPBE are single points on those structures. optB88-vdW is close kin to rev-vdW-DF2, so their agreement shows little, and RPBE has no dispersion, so it binds large fragments too weakly. A star marks what is adsorbed. Each fragment is alone in its cell on a clean face, where a film that grows is crowded and rough. Energies are electronic, with no zero-point energy unless they say so. The slab is Cu64, with its lowest 32 atoms held, in a cell of 0.90 nm² by 25 Å, with a dipole correction. Its k-mesh is 2×2 shifted for structures and 4×4 shifted for energies, which are extrapolated from a Gaussian smearing of 0.2 eV. Each energy had a search for lower electronic states. rev-vdW-DF2's also tested for a magnet, and the other methods have spin only where it found one. Wavenumbers are with the slab held still, so by the reduced mass the stretch of a bond to one of its atoms is too low, by up to about half where that atom is much the lighter. Reactants and products are each at their lowest found, and apart, from runs that aren't among those timed here. Atoms count as bonded within 1.22 times the sum of their covalent radii plus 0.1 Å, and hollows of different stacking aren't told apart.", "search": "The learned potential PET-MAD began 18 scans and 40 guesses with the bonds half made, and refined the lowest, which it also tried at 24 other places. Another learned potential climbed from 32 copies of the lowest tops. DFT tried 2 of the lowest paths, and a lower one may exist. Moves between sites and conformers are taken to be faster than the step. One calculator jumped between all these structures, which is the likely cause of any warning on its trajectory's energy.", "known_errors": ["Against 15 barriers of small molecules on Ru, Rh, Ir and NiAl, derived from measurements (three are those of functionals that match molecular beams, one of them RPBE), the mean absolute error was 0.41 eV (46% of the mean size) in rev-vdW-DF2, 0.50 (55%) in r²SCAN+rVV10, 0.35 (39%) in optB88-vdW and 0.16 (18%) in RPBE. On average rev-vdW-DF2 put the 7 from the gas 0.56 eV (77%) too low, the 5 splittings on the surface 0.29 eV (31%) too low and the 3 recombinations 0.28 eV (22%) too high. In rev-vdW-DF2, 29 differences between them of over 0.2 eV (0.87 on average) were 58% off, and 86% had the right sign. So rev-vdW-DF2 missed our pass mark (0.2 eV and 25%, with differences under 50% off and 85% right in sign). RPBE met it. Trends between faces are barely tested. No measured case had a halogen, a precursor or a large ligand, or was on Mo or a silicide.", "A random 162 steps were searched again on PET-MAD alone, about three times as hard and from another seed. In rev-vdW-DF2 its top was over 0.1 eV lower (about 14% of a typical barrier) in 24, and that much higher in 11. Only 10 of the lower ones were converged saddles that lead to the products, and those were at most 0.5 eV lower.", "As a test of the program alone, VASP made r²SCAN+rVV10 single points on the same structures for 1099 steps of smaller fragments without spin. Its barriers differed from our DFT code's by a mean 0.004 eV (0.6% of their mean size), and by at most 0.03."], "outcome": "The top is a saddle that was converged on DFT's forces, with a negative curvature along its mode. DFT relaxations from its two sides gave the structures before and after it. Those could stop at 0.05 eV/Å, so either may be a shelf and no true minimum.", "top_above_the_reactants_eV": {"rev-vdW-DF2": 1.09, "r²SCAN+rVV10": 1.01, "optB88-vdW": 1.17, "RPBE": 1.36, "range": "0.35 eV, 30% of their mean size (0.16 eV without RPBE)"}, "reaction_energy_eV": {"rev-vdW-DF2": 0.36, "r²SCAN+rVV10": 0.13, "optB88-vdW": 0.47, "RPBE": 0.69, "range": "0.56 eV, 136% of their mean size (0.34 eV without RPBE)", "signs": "agree"}, "rates": {"about": "By transition-state theory, at kT/h over the highest in free energy of the top and the two sides, with no tunnelling, diffusion or count of equivalent paths. Where two fragments meet, a constant is per site, and is to be multiplied by both coverages. The adsorbate's atoms vibrate harmonically on a rigid slab, with imaginary modes and those under 50 cm⁻¹ raised to that, which understates the entropy of what is loosely bound.", "°C": [200, 300, 400], "forward": {"rev-vdW-DF2_zero_point_change_to_the_top_eV": -0.18, "rev-vdW-DF2_prefactor_over_the_top_at_300_°C_per_s": "1.3e+12", "log10_rate_constant_per_s": {"rev-vdW-DF2": [2.4, 4.1, 5.4], "r²SCAN+rVV10": [3.1, 4.8, 5.9], "optB88-vdW": [1.5, 3.4, 4.7], "RPBE": [-0.5, 1.7, 3.3], "range": [3.6, 3.1, 2.6], "range_without_RPBE": [1.6, 1.4, 1.2]}}, "backward": {"rev-vdW-DF2_zero_point_change_to_the_top_eV": -0.04, "rev-vdW-DF2_prefactor_over_the_top_at_300_°C_per_s": "1.4e+13", "log10_rate_constant_per_s": {"rev-vdW-DF2": [5.8, 7.1, 8.1], "r²SCAN+rVV10": [4.0, 5.7, 6.8], "optB88-vdW": [6.0, 7.3, 8.2], "RPBE": [6.4, 7.6, 8.5], "range": [2.4, 1.9, 1.7], "range_without_RPBE": [2.0, 1.6, 1.4]}}}, "in_rev-vdW-DF2": {"apart": {"CH3C(CH)CH3*": "C to 3 Cu", "CH3C(CH)CH2*": "C to 3 Cu; C to 1 Cu (×2)", "H*": "H to 3 Cu"}, "along_the_path": {"before": {"eV_against_the_top_on_the_structures_mesh": -1.08, "parting_C4–H6_Å": 1.11, "bonded": "C to 3 Cu"}, "top": {"eV_against_the_top_on_the_structures_mesh": 0.0, "parting_C4–H6_Å": 1.72, "bonded": "C to 3 Cu; C to 1 Cu; H to 2 Cu"}, "after": {"eV_against_the_top_on_the_structures_mesh": -0.52, "parting_C4–H6_Å": 3.2, "bonded": "C to 3 Cu; C to 1 Cu; C to 2 Cu; H to 3 Cu"}}, "at_the_top": {"bonds_to_the_slab_Å": {"C1–Cu(s)": [1.97, 2.12, 2.33], "C4–Cu(s)": [2.29], "H6–Cu(s)": [1.67, 1.84]}, "own_bonds_Å": {"C1–C3": 1.41, "C3–C4": 1.45, "C3–C8": 1.51}, "bader_charge_e": -0.53, "bader_charges_e": {"C1": -0.39, "C3": -0.03, "C4": -0.14, "C8": 0.02}, "work_function_eV": {"clean": 5.02, "with_it": 4.25}, "d_band_centre_of_the_bonded_atoms_when_clean_eV": -2.44, "largest_move_of_a_slab_atom_Å": 0.13, "wavenumbers_cm-1": "930i 67 94 150 155 201 215 309 424 463 512 607 641 770 837 937 989 998 1027 1105 1244 1284 1339 1357 1406 1423 1437 2842 2921 2973 2976 3025 3062", "structure_Å": "C1 0.00 0.00 1.58; H2 0.07 -1.01 2.04; C3 0.73 0.94 2.33; C4 0.47 2.36 2.26; H5 -0.59 2.65 2.19; H6 1.32 3.28 1.07; H7 1.02 2.99 2.96; C8 1.76 0.50 3.35; H9 2.70 1.06 3.20; H10 1.41 0.73 4.37; H11 1.98 -0.57 3.27; Cu(s) -1.22 0.49 0.11; Cu(s) 0.11 -1.71 0.01; Cu(s) 1.41 0.47 0.07; Cu(s) 0.11 2.77 0.04; Cu(s) 2.70 2.76 -0.02"}}, "run_times": ["a search for a fragment's poses with the learned potential PET-MAD (75 atoms): 412 s on 16 vCPUs (AMD EPYC).", "a search for a step's saddles with the learned potential PET-MAD (75 atoms): 532 s on 16 vCPUs (Intel Xeon).", "rev-vdW-DF2 search for a saddle and its ends in our DFT code, with the learned potential PET-MAD choosing the steps (75 atoms): 737 s on 16 vCPUs (AMD EPYC).", "rev-vdW-DF2 relaxation of a slab in our DFT code (64 atoms): 33 s on 16 vCPUs (AMD EPYC).", "rev-vdW-DF2 single point on a slab in our DFT code, with a search for lower electronic states, 3 runs (64 to 75 atoms): 22 to 588 s each on 16 vCPUs (AMD EPYC).", "r²SCAN+rVV10 single point on a slab in our DFT code, with a search for lower electronic states, 2 runs (64 to 75 atoms): 210 to 286 s each on 16 vCPUs (AMD EPYC).", "optB88-vdW single point on a slab in our DFT code, with a search for lower electronic states, 2 runs (64 to 75 atoms): 73 to 277 s each on 16 vCPUs (Intel Xeon).", "RPBE single point on a slab in our DFT code, with a search for lower electronic states, 2 runs (64 to 75 atoms): 50 to 56 s each on 16 vCPUs (AMD EPYC).", "searches for saddles and their ends with a learned potential, and not DFT (75 atoms): 19 s on one shared H100.", "rev-vdW-DF2 force constants of an adsorbate by finite differences in our DFT code, 2 runs (75 atoms): 463 to 911 s each on 16 vCPUs (AMD EPYC, Intel Xeon)."]}